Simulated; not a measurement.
{"material": "CrP₂ on GaN(0001)", "family": "contacts to nitride semiconductors", "design": {"semiconductor": "GaN", "face": "(0001)", "contact": "CrP2"}, "name": "CrP₂ on GaN(0001)", "semiconductor": "GaN", "semiconductor_face": "(0001)", "contact": "CrP2", "contact_structure": "relaxed from COD 2107004", "contact_space_group": "C2/m", "spin": "none, so any magnetic order is left out", "terminating_element": null, "segregated_element": null, "method": "Periodic cells of alternating semiconductor and contact, each with two interfaces and its own orientation of the contact, which takes the strain. The learned potential PET-MAD chose each cell's endings and arrangement. Our DFT code then relaxed all but the semiconductor's middle in r²SCAN (PAW, 480 eV). A barrier joins r²SCAN's Fermi level to the bulk's HSE06 band edges through the electrostatic potential in that middle, with spin–orbit coupling in the valence edge. It is the named face's, and the interface energy is the mean of that face's and the opposite one's. The interface energy is against the bulk semiconductor and the strained contact, whose strain energy is the learned potential's, at the chemical potentials given, which are in the middle of any range that is left free, and against the pure element for any added atoms. That with no reservoir has each cell at the potentials that favour it least, of those that the two crystals allow. A relaxation has settled once its forces are under 0.12 eV/Å and the next step promises under 0.03 eV, or once they are under 0.35 eV/Å and two steps have gained under 0.03 eV.", "check_against_measurements": {"summary": "This method failed its comparison with measurements on such contacts. Against published electron barriers of 13 contacts on GaN and AlN, it was 1.16 eV off (root mean square), though studies of n-type and p-type layers differ by more than that among themselves. Within one study, the difference between two contacts was 1.00 eV off, which is worse than the 0.42 eV of predicting none. AlGaN₂, BN, most compounds and interface energies are unchecked. That comparison came before the search was made to favour stoichiometric faces, and a rerun of most of its cases was still worse than predicting none. The calculated gaps of GaN and AlN are 3.15 and 5.61 eV, against a measured 3.43 (Liu et al., MRS Proceedings) and 6.02 (Physical Review B 82, 075208, 2010). So these values are this method's, and aren't known to be a real contact's.", "properties": {}}, "notes": ["on this polar face the barrier is rough, as the potential's slope in the semiconductor's middle is followed in a straight line to the face", "every interface is clean and at 0 K; the search lets the outer 3 to 4 Å of each crystal mix, which for a reactive metal can take up most or all of the contact, as that may be only 11 Å thick", "the search is short and can miss the lowest arrangement, and the barriers have no image lowering or band bending", "the k-mesh is shifted to leave out the zone's centre, so states at a band's very edge aren't sampled; a negative barrier means that the Fermi level lies in the band, and its size is rough", "VASP supplied the band edges' small steps from the k-mesh to the true extrema, and the spin–orbit shift", "in choosing the cells, any more or less N than a stoichiometric face has was priced at whichever end of the semiconductor's range of chemical potentials favours it least", "the search could add or remove outer atoms, so the element that meets the contact needn't be the one that usually ends this face"], "electron_barrier_eV": 0.79, "hole_barrier_eV": 2.36, "hse06_band_gap_eV": 3.15, "interface_energy_J_per_m2": 1.71, "interface_energy_with_no_reservoir_J_per_m2": 1.79, "values_are": "means over the cells", "cells_without_a_result": 0, "barrier_standard_error_eV": 0.14, "barrier_standard_error_is": "from the 0.27 eV by which such a contact's cells usually scatter", "chemical_potentials_against_the_elements_eV": {"Ga": -0.65, "N": -0.65, "Cr": -0.66, "P": -0.33}, "cells": [{"contact_face": "(001)", "contact_strains_percent": [-1.3, -2.7], "area_angstrom2": 70.4, "formula": "Cr30Ga72N72P63", "electron_barrier_eV": 0.83, "hole_barrier_eV": 2.33, "interface_energy_J_per_m2": 1.61, "rough_electron_barrier_at_the_opposite_face_eV": 0.32, "k_mesh": [4, 4, 1], "largest_force_eV_per_angstrom": 0.1, "relaxation_settled": true, "thickest_mixed_layer_angstrom": 0.0, "contact_atoms": 93, "contact_atoms_over_3.6_angstrom_from_the_semiconductors": 72, "structure_from_the_learned_potential": {"lattice_angstrom": [[-1.594, 8.284, 0.0], [-7.971, -2.761, 0.0], [-1.799, -2.851, 40.085]], "species": ["P", "P", "P", "P", "P", "P", "P", "P", "P", "P", "P", "P", "Cr", "Cr", "Cr", "Cr", "Cr", "Cr", "P", "P", "P", "P", "P", "P", "N", "N", "N", "N", "N", "N", "N", "N", "Ga", "Ga", "Ga", "Ga", "Ga", "Ga", "Ga", "Ga", "N", "N", "N", "N", "N", "N", "N", "N", "Ga", "Ga", "Ga", "Ga", "Ga", "Ga", "Ga", "Ga", "N", "N", "N", "N", "N", "N", "N", "N", "Ga", "Ga", "Ga", "Ga", "Ga", "Ga", "Ga", "Ga", "N", "N", "N", "N", "N", "N", "N", "N", "Ga", "Ga", "Ga", "Ga", "Ga", "Ga", "Ga", "Ga", "N", "N", "N", "N", "N", "N", "N", "N", "Ga", "Ga", "Ga", "Ga", "Ga", "Ga", "Ga", "Ga", "N", "N", "N", "N", "N", "N", "N", "N", "Ga", "Ga", "Ga", "Ga", "Ga", "Ga", "Ga", "Ga", "N", "N", "N", "N", "N", "N", "N", "N", "Ga", "Ga", "Ga", "Ga", "Ga", "Ga", "Ga", "Ga", "N", "N", "N", "N", "N", "N", "N", "N", "Ga", "Ga", "Ga", "Ga", "Ga", "Ga", "Ga", "Ga", "N", "N", "N", "N", "N", "N", "N", "N", "Ga", "Ga", "Ga", "Ga", "Ga", "Ga", "Ga", "Ga", "P", "P", "P", "P", "P", "P", "P", "P", "P", "Cr", "Cr", "Cr", "Cr", "Cr", "Cr", "P", "P", "P", "P", "P", "P", "P", "P", "P", "P", "P", "P", "Cr", "Cr", "Cr", "Cr", "Cr", "Cr", "P", "P", "P", "P", "P", "P", "P", "P", "P", "P", "P", "P", "Cr", "Cr", "Cr", "Cr", "Cr", "Cr", "P", "P", "P", "P", "P", "P", "P", "P", "P", "P", "P", "P", "Cr", "Cr", "Cr", "Cr", "Cr", "Cr"], "cartesian_positions_angstrom": [[-7.029, 0.475, -15.036], [-4.135, 0.018, -15.036], [-2.012, 3.686, -14.986], [-2.829, 7.83, -15.012], [-4.925, 4.107, -14.962], [-7.862, 4.568, -14.983], [-5.908, -1.635, -14.663], [-4.579, 6.201, -14.638], [-0.863, 1.61, -14.594], [-1.648, 5.783, -14.584], [-6.64, 2.562, -14.523], [-3.749, 2.09, -14.491], [-4.361, -1.181, -13.138], [-7.248, -0.709, -13.09], [-3.038, 6.661, -13.058], [-8.047, 3.395, -12.952], [-2.148, 2.571, -12.929], [-5.085, 2.987, -12.859], [-8.393, 1.18, -12.851], [-3.371, 4.525, -12.477], [-5.589, 0.62, -12.423], [-6.366, 4.96, -12.381], [-9.333, 5.353, -12.338], [-2.718, 0.223, -12.332], [-3.213, 5.416, -10.863], [-6.285, 0.073, -10.825], [-8.019, 2.836, -10.746], [-1.678, 2.732, -10.74], [-6.36, 5.465, -10.684], [-4.848, 2.783, -10.691], [-3.094, 0.035, -10.619], [-9.497, 5.514, -10.609], [-8.034, -0.876, -10.131], [-1.554, 4.571, -10.114], [-4.742, -0.933, -10.085], [-6.441, 1.945, -10.056], [-3.134, 7.299, -10.056], [-3.25, 1.915, -10.017], [-4.779, 4.546, -9.98], [-7.949, 4.555, -9.934], [-7.961, -0.905, -8.176], [-4.776, -0.926, -8.157], [-1.596, 4.606, -8.145], [-3.171, 7.332, -8.134], [-6.394, 1.846, -8.111], [-4.772, 4.613, -8.07], [-3.203, 1.844, -8.08], [-7.955, 4.61, -8.035], [-1.592, 2.768, -7.475], [-6.376, 0.004, -7.482], [-3.179, -0.003, -7.473], [-7.971, -2.74, -7.461], [-4.796, 2.754, -7.431], [-7.983, 2.749, -7.432], [-3.165, 5.511, -7.435], [-6.363, 5.538, -7.423], [-6.373, -0.003, -5.536], [-7.974, 2.758, -5.5], [-3.185, -0.006, -5.53], [-4.786, 2.76, -5.5], [-6.373, 5.53, -5.497], [-0.005, 0.009, -5.523], [-1.588, 2.762, -5.528], [-3.182, 5.522, -5.505], [-7.968, -0.915, -4.863], [-1.592, 4.596, -4.854], [-4.78, -0.912, -4.859], [-6.378, 1.836, -4.858], [-7.974, 4.606, -4.862], [-3.187, 7.366, -4.861], [-3.183, 1.839, -4.867], [-4.78, 4.603, -4.854], [-7.971, -0.92, -2.917], [-1.594, 4.602, -2.917], [-4.783, -0.92, -2.917], [-6.377, 1.841, -2.917], [-7.971, 4.602, -2.917], [-3.188, 7.363, -2.917], [-3.188, 1.841, -2.917], [-4.783, 4.602, -2.917], [-6.377, 0.0, -2.277], [-7.971, 2.761, -2.277], [-3.188, 0.0, -2.277], [-4.783, 2.761, -2.277], [-6.377, 5.522, -2.277], [0.0, 0.0, -2.277], [-1.594, 2.761, -2.277], [-3.188, 5.522, -2.277], [-6.377, 0.0, -0.32], [-7.971, 2.761, -0.32], [-3.188, 0.0, -0.32], [-4.783, 2.761, -0.32], [-6.377, 5.522, -0.32], [0.0, 0.0, -0.32], [-1.594, 2.761, -0.32], [-3.188, 5.522, -0.32], [-7.971, -0.92, 0.32], [-1.594, 4.602, 0.32], [-4.783, -0.92, 0.32], [-6.377, 1.841, 0.32], [-7.971, 4.602, 0.32], [-3.188, 7.363, 0.32], [-3.188, 1.841, 0.32], [-4.783, 4.602, 0.32], [-7.971, -0.92, 2.277], [-1.594, 4.602, 2.277], [-4.783, -0.92, 2.277], [-6.377, 1.841, 2.277], [-7.971, 4.602, 2.277], [-3.188, 7.363, 2.277], [-3.188, 1.841, 2.277], [-4.783, 4.602, 2.277], [-6.377, 0.0, 2.917], [-7.971, 2.761, 2.917], [-3.188, 0.0, 2.917], [-4.783, 2.761, 2.917], [-6.377, 5.522, 2.917], [0.0, 0.0, 2.917], [-1.594, 2.761, 2.917], [-3.188, 5.522, 2.917], [-6.378, -0.0, 4.876], [-7.969, 2.756, 4.882], [-3.193, 0.001, 4.884], [-4.786, 2.761, 4.879], [-6.376, 5.524, 4.877], [0.001, 0.002, 4.885], [-1.596, 2.758, 4.873], [-3.191, 5.519, 4.873], [-7.972, -0.911, 5.502], [-1.599, 4.597, 5.491], [-4.79, -0.921, 5.506], [-6.372, 1.834, 5.511], [-7.964, 4.599, 5.499], [-3.191, 7.358, 5.496], [-3.19, 1.847, 5.505], [-4.785, 4.602, 5.499], [-1.608, 4.588, 7.45], [-4.785, 4.603, 7.465], [-7.974, -0.899, 7.473], [-3.19, 7.35, 7.465], [-3.195, 1.86, 7.474], [-4.797, -0.922, 7.476], [-7.954, 4.592, 7.471], [-6.37, 1.826, 7.486], [-7.965, -2.748, 8.025], [-7.987, 2.732, 8.05], [-3.196, 0.012, 8.054], [-3.189, 5.5, 8.084], [-6.36, 5.528, 8.098], [-4.793, 2.777, 8.103], [-1.6, 2.767, 8.113], [-6.378, -0.008, 8.137], [-7.949, -2.741, 9.971], [-3.181, 0.023, 9.992], [-8.017, 2.696, 10.005], [-3.188, 5.473, 10.074], [-6.358, 5.522, 10.089], [-4.815, 2.802, 10.092], [-1.605, 2.772, 10.102], [-6.382, -0.015, 10.159], [-7.997, 4.556, 10.524], [-3.159, 7.351, 10.523], [-6.41, 1.845, 10.678], [-3.215, 1.856, 10.675], [-4.786, 4.631, 10.788], [-8.007, -0.952, 10.752], [-4.756, -0.927, 10.764], [-1.605, 4.588, 10.786], [-7.822, 4.213, 12.818], [-2.985, 7.472, 12.829], [-3.619, -0.474, 12.902], [-6.495, 2.487, 12.984], [-3.527, 1.724, 13.048], [-0.6, 1.272, 13.085], [-5.827, -1.93, 13.146], [-1.647, 4.477, 13.414], [-4.607, 4.904, 13.462], [-4.97, 2.634, 14.684], [-2.033, 2.158, 14.746], [-2.91, 6.115, 14.742], [-7.973, 2.955, 14.749], [-5.782, 6.63, 14.796], [-7.129, -1.196, 14.878], [-5.406, 0.317, 15.313], [-8.223, 0.742, 15.359], [-9.139, 4.856, 15.395], [-2.453, -0.168, 15.42], [-6.227, 4.442, 15.446], [-3.237, 3.977, 15.462], [-0.715, 1.284, 16.602], [-1.514, 5.416, 16.596], [-3.626, 1.748, 16.56], [-4.427, 5.878, 16.602], [-6.544, 2.202, 16.575], [-5.767, -1.94, 16.613], [-2.697, 7.34, 17.282], [-1.874, 3.198, 17.288], [-4.012, -0.47, 17.264], [-4.82, 3.659, 17.276], [-6.915, -0.002, 17.293], [-7.75, 4.11, 17.29], [-8.28, 0.885, 18.894], [-9.097, 5.028, 18.899], [-3.24, 4.099, 18.895], [-2.456, -0.033, 18.894], [-6.174, 4.562, 18.897], [-5.358, 0.432, 18.892], [-2.883, 6.176, 19.3], [-2.077, 2.039, 19.298], [-5.802, 6.64, 19.288], [-5.0, 2.502, 19.3], [-7.125, -1.18, 19.293], [-7.932, 2.956, 19.302], [-0.514, 2.477, 20.924], [-1.319, 6.614, 20.92], [-3.437, 2.935, 20.924], [-4.242, 7.078, 20.916], [-6.362, 3.391, 20.92], [-5.56, -0.743, 20.917], [-0.899, 0.257, 21.589], [-1.688, 4.393, 21.6], [-3.818, 0.717, 21.603], [-4.614, 4.856, 21.592], [-6.734, 1.172, 21.602], [-7.537, 5.317, 21.583], [-2.064, 2.155, 22.798], [-2.878, 6.295, 22.784], [-4.99, 2.606, 22.794], [-5.801, 6.759, 22.784], [-7.916, 3.063, 22.785], [-7.117, -1.068, 22.786], [-2.461, -0.061, 23.459], [-3.251, 4.07, 23.453], [-5.379, 0.386, 23.467], [-6.177, 4.527, 23.429], [-8.288, 0.844, 23.471], [-9.095, 4.986, 23.416]]}, "structure_relaxed_in_r2scan": {"lattice_angstrom": [[-1.594, 8.284, 0.0], [-7.971, -2.761, 0.0], [-1.778, -2.899, 40.184]], "species": ["P", "P", "P", "P", "P", "P", "P", "P", "P", "P", "P", "P", "Cr", "Cr", "Cr", "Cr", "Cr", "Cr", "P", "P", "P", "P", "P", "P", "N", "N", "N", "N", "N", "N", "N", "N", "Ga", "Ga", "Ga", "Ga", "Ga", "Ga", "Ga", "Ga", "N", "N", "N", "N", "N", "N", "N", "N", "Ga", "Ga", "Ga", "Ga", "Ga", "Ga", "Ga", "Ga", "N", "N", "N", "N", "N", "N", "N", "N", "Ga", "Ga", "Ga", "Ga", "Ga", "Ga", "Ga", "Ga", "N", "N", "N", "N", "N", "N", "N", "N", "Ga", "Ga", "Ga", "Ga", "Ga", "Ga", "Ga", "Ga", "N", "N", "N", "N", "N", "N", "N", "N", "Ga", "Ga", "Ga", "Ga", "Ga", "Ga", "Ga", "Ga", "N", "N", "N", "N", "N", "N", "N", "N", "Ga", "Ga", "Ga", "Ga", "Ga", "Ga", "Ga", "Ga", "N", "N", "N", "N", "N", "N", "N", "N", "Ga", "Ga", "Ga", "Ga", "Ga", "Ga", "Ga", "Ga", "N", "N", "N", "N", "N", "N", "N", "N", "Ga", "Ga", "Ga", "Ga", "Ga", "Ga", "Ga", "Ga", "N", "N", "N", "N", "N", "N", "N", "N", "Ga", "Ga", "Ga", "Ga", "Ga", "Ga", "Ga", "Ga", "P", "P", "P", "P", "P", "P", "P", "P", "P", "Cr", "Cr", "Cr", "Cr", "Cr", "Cr", "P", "P", "P", "P", "P", "P", "P", "P", "P", "P", "P", "P", "Cr", "Cr", "Cr", "Cr", "Cr", "Cr", "P", "P", "P", "P", "P", "P", "P", "P", "P", "P", "P", "P", "Cr", "Cr", "Cr", "Cr", "Cr", "Cr", "P", "P", "P", "P", "P", "P", "P", "P", "P", "P", "P", "P", "Cr", "Cr", "Cr", "Cr", "Cr", "Cr"], "cartesian_positions_angstrom": [[-7.077, 0.472, -15.088], [-4.181, 0.001, -15.079], [-2.04, 3.683, -15.033], [-2.867, 7.802, -15.064], [-4.959, 4.108, -15.012], [-7.896, 4.546, -15.037], [-5.945, -1.632, -14.727], [-4.615, 6.226, -14.675], [-0.905, 1.602, -14.662], [-1.68, 5.801, -14.616], [-6.666, 2.577, -14.56], [-3.784, 2.097, -14.533], [-4.419, -1.189, -13.153], [-7.274, -0.746, -13.157], [-3.082, 6.655, -13.077], [-8.082, 3.393, -12.98], [-2.172, 2.549, -12.96], [-5.117, 2.981, -12.871], [-8.388, 1.156, -12.904], [-3.373, 4.506, -12.518], [-5.666, 0.616, -12.446], [-6.39, 4.934, -12.435], [-9.358, 5.328, -12.399], [-2.769, 0.21, -12.384], [-3.214, 5.404, -10.853], [-6.269, 0.09, -10.772], [-8.02, 2.817, -10.685], [-1.66, 2.736, -10.688], [-6.363, 5.477, -10.702], [-4.84, 2.777, -10.645], [-3.095, 0.018, -10.626], [-9.503, 5.513, -10.628], [-8.011, -0.871, -10.146], [-1.563, 4.57, -10.104], [-4.742, -0.927, -10.08], [-6.433, 1.944, -10.043], [-3.133, 7.296, -10.066], [-3.239, 1.904, -10.029], [-4.782, 4.553, -9.998], [-7.951, 4.561, -9.96], [-7.954, -0.91, -8.164], [-4.771, -0.929, -8.137], [-1.6, 4.604, -8.119], [-3.168, 7.334, -8.123], [-6.392, 1.846, -8.08], [-4.773, 4.612, -8.065], [-3.2, 1.837, -8.069], [-7.954, 4.61, -8.037], [-1.589, 2.761, -7.485], [-6.373, 0.002, -7.48], [-3.176, -0.006, -7.474], [-7.965, -2.742, -7.469], [-4.791, 2.754, -7.439], [-7.984, 2.752, -7.439], [-3.169, 5.51, -7.436], [-6.363, 5.533, -7.428], [-6.371, -0.004, -5.524], [-7.974, 2.76, -5.495], [-3.183, -0.007, -5.521], [-4.783, 2.762, -5.495], [-6.372, 5.528, -5.492], [-0.004, 0.007, -5.519], [-1.586, 2.76, -5.523], [-3.183, 5.522, -5.497], [-7.968, -0.917, -4.869], [-1.591, 4.595, -4.861], [-4.779, -0.915, -4.863], [-6.377, 1.837, -4.866], [-7.974, 4.605, -4.867], [-3.186, 7.364, -4.865], [-3.182, 1.839, -4.874], [-4.779, 4.602, -4.859], [-7.971, -0.92, -2.917], [-1.594, 4.602, -2.917], [-4.783, -0.92, -2.917], [-6.377, 1.841, -2.917], [-7.971, 4.602, -2.917], [-3.188, 7.363, -2.917], [-3.188, 1.841, -2.917], [-4.783, 4.602, -2.917], [-6.377, 0.0, -2.277], [-7.971, 2.761, -2.277], [-3.188, 0.0, -2.277], [-4.783, 2.761, -2.277], [-6.377, 5.522, -2.277], [0.0, 0.0, -2.277], [-1.594, 2.761, -2.277], [-3.188, 5.522, -2.277], [-6.377, 0.0, -0.32], [-7.971, 2.761, -0.32], [-3.188, 0.0, -0.32], [-4.783, 2.761, -0.32], [-6.377, 5.522, -0.32], [0.0, 0.0, -0.32], [-1.594, 2.761, -0.32], [-3.188, 5.522, -0.32], [-7.971, -0.92, 0.32], [-1.594, 4.602, 0.32], [-4.783, -0.92, 0.32], [-6.377, 1.841, 0.32], [-7.971, 4.602, 0.32], [-3.188, 7.363, 0.32], [-3.188, 1.841, 0.32], [-4.783, 4.602, 0.32], [-7.971, -0.92, 2.277], [-1.594, 4.602, 2.277], [-4.783, -0.92, 2.277], [-6.377, 1.841, 2.277], [-7.971, 4.602, 2.277], [-3.188, 7.363, 2.277], [-3.188, 1.841, 2.277], [-4.783, 4.602, 2.277], [-6.377, 0.0, 2.917], [-7.971, 2.761, 2.917], [-3.188, 0.0, 2.917], [-4.783, 2.761, 2.917], [-6.377, 5.522, 2.917], [0.0, 0.0, 2.917], [-1.594, 2.761, 2.917], [-3.188, 5.522, 2.917], [-6.375, 0.007, 4.866], [-7.966, 2.763, 4.871], [-3.191, 0.008, 4.874], [-4.785, 2.769, 4.868], [-6.374, 5.532, 4.867], [0.005, 0.009, 4.874], [-1.593, 2.765, 4.863], [-3.189, 5.526, 4.862], [-7.968, -0.903, 5.509], [-1.597, 4.604, 5.496], [-4.788, -0.914, 5.514], [-6.37, 1.841, 5.517], [-7.961, 4.606, 5.505], [-3.188, 7.365, 5.501], [-3.189, 1.856, 5.509], [-4.783, 4.61, 5.505], [-1.603, 4.601, 7.437], [-4.781, 4.619, 7.454], [-7.967, -0.886, 7.463], [-3.184, 7.362, 7.45], [-3.192, 1.875, 7.459], [-4.792, -0.908, 7.47], [-7.949, 4.605, 7.458], [-6.366, 1.84, 7.475], [-7.959, -2.737, 8.039], [-7.985, 2.744, 8.065], [-3.187, 0.027, 8.065], [-3.183, 5.511, 8.099], [-6.356, 5.54, 8.115], [-4.789, 2.794, 8.115], [-1.596, 2.781, 8.121], [-6.372, 0.008, 8.152], [-7.939, -2.728, 9.965], [-3.168, 0.044, 9.981], [-8.013, 2.714, 10.0], [-3.179, 5.498, 10.061], [-6.358, 5.536, 10.081], [-4.809, 2.823, 10.08], [-1.601, 2.786, 10.084], [-6.377, 0.012, 10.151], [-7.991, 4.568, 10.553], [-3.151, 7.37, 10.548], [-6.407, 1.877, 10.691], [-3.214, 1.877, 10.682], [-4.774, 4.657, 10.821], [-8.001, -0.936, 10.757], [-4.746, -0.91, 10.788], [-1.604, 4.598, 10.818], [-7.848, 4.28, 12.847], [-2.986, 7.511, 12.847], [-3.632, -0.472, 12.903], [-6.47, 2.563, 12.981], [-3.544, 1.729, 13.048], [-0.588, 1.326, 13.082], [-5.879, -1.874, 13.145], [-1.65, 4.48, 13.44], [-4.614, 4.924, 13.447], [-4.967, 2.634, 14.665], [-2.037, 2.169, 14.726], [-2.918, 6.122, 14.732], [-7.975, 2.957, 14.731], [-5.807, 6.642, 14.781], [-7.155, -1.209, 14.913], [-5.443, 0.324, 15.295], [-8.218, 0.745, 15.384], [-9.14, 4.842, 15.407], [-2.481, -0.168, 15.443], [-6.224, 4.441, 15.464], [-3.247, 3.972, 15.468], [-0.737, 1.27, 16.63], [-1.515, 5.404, 16.607], [-3.632, 1.736, 16.607], [-4.445, 5.871, 16.594], [-6.546, 2.188, 16.584], [-5.781, -1.952, 16.635], [-2.708, 7.309, 17.283], [-1.893, 3.172, 17.298], [-4.027, -0.495, 17.283], [-4.826, 3.634, 17.274], [-6.93, -0.018, 17.317], [-7.751, 4.085, 17.293], [-8.299, 0.85, 18.929], [-9.107, 4.992, 18.916], [-3.255, 4.065, 18.925], [-2.466, -0.073, 18.924], [-6.181, 4.523, 18.926], [-5.374, 0.398, 18.926], [-2.89, 6.152, 19.311], [-2.093, 2.012, 19.314], [-5.81, 6.619, 19.311], [-5.009, 2.474, 19.314], [-7.14, -1.201, 19.314], [-7.94, 2.93, 19.313], [-0.528, 2.447, 20.957], [-1.328, 6.583, 20.947], [-3.45, 2.908, 20.952], [-4.248, 7.049, 20.95], [-6.371, 3.362, 20.948], [-5.573, -0.772, 20.956], [-0.915, 0.208, 21.616], [-1.705, 4.348, 21.628], [-3.831, 0.668, 21.629], [-4.628, 4.81, 21.625], [-6.748, 1.126, 21.639], [-7.55, 5.269, 21.618], [-2.08, 2.113, 22.83], [-2.895, 6.253, 22.824], [-5.001, 2.561, 22.831], [-5.817, 6.718, 22.829], [-7.928, 3.018, 22.819], [-7.133, -1.112, 22.817], [-2.476, -0.118, 23.496], [-3.266, 4.01, 23.487], [-5.393, 0.325, 23.519], [-6.193, 4.472, 23.47], [-8.3, 0.782, 23.509], [-9.112, 4.931, 23.459]]}}, {"contact_face": "(110)", "contact_strains_percent": [0.5, -3.1], "area_angstrom2": 52.8, "formula": "Cr21Ga54N54P40", "electron_barrier_eV": 0.73, "hole_barrier_eV": 2.42, "interface_energy_J_per_m2": 1.9, "rough_electron_barrier_at_the_opposite_face_eV": 0.77, "k_mesh": [4, 4, 1], "largest_force_eV_per_angstrom": 0.097, "relaxation_settled": true, "thickest_mixed_layer_angstrom": 0.0, "contact_atoms": 61, "contact_atoms_over_3.6_angstrom_from_the_semiconductors": 44, "structure_from_the_learned_potential": {"lattice_angstrom": [[-3.188, -5.523, 0.0], [6.377, -5.523, 0.0], [1.767, 1.176, 38.472]], "species": ["P", "P", "P", "P", "Cr", "Cr", "P", "P", "P", "Cr", "Cr", "P", "Cr", "P", "P", "N", "N", "N", "N", "N", "N", "Ga", "Ga", "Ga", "Ga", "Ga", "Ga", "N", "N", "N", "N", "N", "N", "Ga", "Ga", "Ga", "Ga", "Ga", "Ga", "N", "N", "N", "N", "N", "N", "Ga", "Ga", "Ga", "Ga", "Ga", "Ga", "N", "N", "N", "N", "N", "N", "Ga", "Ga", "Ga", "Ga", "Ga", "Ga", "N", "N", "N", "N", "N", "N", "Ga", "Ga", "Ga", "Ga", "Ga", "Ga", "N", "N", "N", "N", "N", "N", "Ga", "Ga", "Ga", "Ga", "Ga", "Ga", "N", "N", "N", "N", "N", "N", "Ga", "Ga", "Ga", "Ga", "Ga", "Ga", "N", "N", "N", "N", "N", "N", "Ga", "Ga", "Ga", "Ga", "Ga", "Ga", "N", "N", "N", "N", "N", "N", "Ga", "Ga", "Ga", "Ga", "Ga", "Ga", "P", "P", "P", "P", "Cr", "Cr", "P", "P", "Cr", "Cr", "P", "P", "P", "P", "Cr", "Cr", "P", "P", "P", "P", "Cr", "Cr", "P", "P", "P", "P", "Cr", "Cr", "P", "P", "P", "P", "Cr", "Cr", "P", "P", "P", "P", "Cr", "Cr", "P", "P", "P", "P", "Cr", "Cr"], "cartesian_positions_angstrom": [[-1.886, -4.346, -15.091], [1.314, -7.101, -15.054], [-1.135, -6.677, -14.586], [2.036, -9.518, -14.509], [-0.113, -0.468, -14.092], [3.119, -3.223, -13.872], [0.954, -4.097, -13.721], [4.09, -6.718, -13.726], [-0.468, -2.546, -13.14], [3.834, -8.904, -13.04], [0.579, -6.23, -13.003], [2.799, -5.321, -12.604], [1.572, -2.023, -12.479], [1.682, -8.141, -12.355], [-2.505, -5.416, -12.116], [3.19, -5.473, -10.865], [4.673, -8.326, -10.783], [0.081, -5.554, -10.775], [1.591, -2.7, -10.692], [1.577, -8.298, -10.622], [-3.142, -5.519, -10.536], [-0.043, -3.7, -10.192], [4.772, -6.51, -10.151], [3.14, -3.667, -10.056], [1.596, -6.398, -10.029], [3.187, -9.176, -9.953], [-1.447, -6.432, -9.935], [4.776, -6.442, -8.176], [-0.008, -3.679, -8.174], [3.184, -3.692, -8.123], [1.617, -6.437, -8.101], [3.175, -9.2, -8.044], [-1.568, -6.439, -8.037], [-1.58, -2.757, -7.47], [1.577, -2.78, -7.462], [6.366, -5.533, -7.454], [3.212, -5.528, -7.452], [0.024, -5.49, -7.438], [1.58, -8.276, -7.436], [1.587, -8.28, -5.504], [0.008, -5.514, -5.504], [-1.589, -2.758, -5.524], [3.197, -5.523, -5.516], [1.592, -2.768, -5.519], [-0.004, -0.005, -5.514], [3.186, -3.682, -4.859], [-1.591, -6.444, -4.868], [3.191, -9.204, -4.868], [1.599, -6.439, -4.858], [0.0, -3.676, -4.856], [4.786, -6.446, -4.857], [3.188, -3.682, -2.917], [-1.594, -6.443, -2.917], [3.188, -9.204, -2.917], [1.594, -6.443, -2.917], [0.0, -3.682, -2.917], [4.783, -6.443, -2.917], [1.594, -8.284, -2.277], [0.0, -5.522, -2.277], [-1.594, -2.761, -2.277], [3.188, -5.522, -2.277], [1.594, -2.761, -2.277], [0.0, 0.0, -2.277], [1.594, -8.284, -0.32], [0.0, -5.522, -0.32], [-1.594, -2.761, -0.32], [3.188, -5.522, -0.32], [1.594, -2.761, -0.32], [0.0, 0.0, -0.32], [3.188, -3.682, 0.32], [-1.594, -6.443, 0.32], [3.188, -9.204, 0.32], [1.594, -6.443, 0.32], [0.0, -3.682, 0.32], [4.783, -6.443, 0.32], [3.188, -3.682, 2.277], [-1.594, -6.443, 2.277], [3.188, -9.204, 2.277], [1.594, -6.443, 2.277], [0.0, -3.682, 2.277], [4.783, -6.443, 2.277], [1.594, -8.284, 2.917], [0.0, -5.522, 2.917], [-1.594, -2.761, 2.917], [3.188, -5.522, 2.917], [1.594, -2.761, 2.917], [0.0, 0.0, 2.917], [1.589, -8.284, 4.876], [0.004, -5.525, 4.876], [-1.596, -2.763, 4.874], [3.181, -5.526, 4.883], [1.596, -2.76, 4.884], [-0.0, 0.001, 4.881], [3.193, -3.685, 5.508], [-1.589, -6.437, 5.5], [3.183, -9.197, 5.496], [1.589, -6.45, 5.513], [-0.002, -3.685, 5.491], [4.779, -6.445, 5.495], [-0.003, -3.689, 7.45], [3.177, -9.191, 7.458], [4.778, -6.446, 7.458], [3.194, -3.691, 7.482], [1.581, -6.463, 7.49], [-1.584, -6.427, 7.478], [3.176, -11.027, 8.038], [1.584, -2.767, 8.046], [-1.593, -2.77, 8.081], [3.176, -5.54, 8.084], [0.019, -5.503, 8.113], [1.596, -8.298, 8.142], [1.571, -2.748, 9.997], [3.186, -11.026, 10.02], [-1.602, -2.765, 10.017], [3.149, -5.553, 10.053], [0.016, -5.493, 10.134], [1.603, -8.339, 10.158], [-1.6, -6.441, 10.428], [4.769, -6.444, 10.606], [3.137, -3.699, 10.679], [3.253, -9.227, 10.763], [1.576, -6.486, 10.799], [-0.016, -3.614, 10.868], [2.228, -3.988, 12.832], [5.369, -6.789, 12.856], [-2.197, -4.076, 13.078], [1.105, -6.862, 13.206], [0.032, -3.207, 13.412], [3.229, -5.95, 13.486], [-0.292, -5.348, 14.032], [2.91, -8.116, 14.1], [-2.461, -6.171, 14.274], [0.741, -8.935, 14.326], [1.824, -2.611, 14.81], [5.022, -5.373, 14.831], [-0.641, -2.293, 15.486], [2.544, -5.05, 15.496], [3.618, -7.044, 16.158], [0.433, -4.282, 16.147], [1.443, -7.878, 16.168], [-1.739, -5.116, 16.128], [0.119, -6.394, 17.012], [3.32, -9.166, 17.017], [1.144, -1.73, 17.053], [4.335, -4.494, 17.065], [5.399, -6.513, 17.684], [2.21, -3.75, 17.691], [-0.221, -3.36, 18.279], [2.967, -6.12, 18.291], [4.035, -8.136, 18.971], [0.846, -5.375, 18.976], [1.869, -8.991, 18.988], [-1.32, -6.231, 18.986], [0.554, -7.51, 19.851], [-2.64, -4.75, 19.843], [1.577, -2.846, 19.86], [4.756, -5.602, 19.864], [-0.555, -2.101, 20.533], [2.643, -4.859, 20.551], [0.209, -4.453, 21.112], [3.39, -7.224, 21.142], [-1.917, -3.72, 21.764], [1.27, -6.479, 21.81], [2.277, -10.089, 21.802], [-0.886, -7.349, 21.805], [0.989, -8.619, 22.726], [-2.248, -5.885, 22.604], [2.009, -3.938, 22.696], [5.157, -6.688, 22.69]]}, "structure_relaxed_in_r2scan": {"lattice_angstrom": [[-3.188, -5.523, 0.0], [6.377, -5.523, 0.0], [1.746, 1.322, 38.386]], "species": ["P", "P", "P", "P", "Cr", "Cr", "P", "P", "P", "Cr", "Cr", "P", "Cr", "P", "P", "N", "N", "N", "N", "N", "N", "Ga", "Ga", "Ga", "Ga", "Ga", "Ga", "N", "N", "N", "N", "N", "N", "Ga", "Ga", "Ga", "Ga", "Ga", "Ga", "N", "N", "N", "N", "N", "N", "Ga", "Ga", "Ga", "Ga", "Ga", "Ga", "N", "N", "N", "N", "N", "N", "Ga", "Ga", "Ga", "Ga", "Ga", "Ga", "N", "N", "N", "N", "N", "N", "Ga", "Ga", "Ga", "Ga", "Ga", "Ga", "N", "N", "N", "N", "N", "N", "Ga", "Ga", "Ga", "Ga", "Ga", "Ga", "N", "N", "N", "N", "N", "N", "Ga", "Ga", "Ga", "Ga", "Ga", "Ga", "N", "N", "N", "N", "N", "N", "Ga", "Ga", "Ga", "Ga", "Ga", "Ga", "N", "N", "N", "N", "N", "N", "Ga", "Ga", "Ga", "Ga", "Ga", "Ga", "P", "P", "P", "P", "Cr", "Cr", "P", "P", "Cr", "Cr", "P", "P", "P", "P", "Cr", "Cr", "P", "P", "P", "P", "Cr", "Cr", "P", "P", "P", "P", "Cr", "Cr", "P", "P", "P", "P", "Cr", "Cr", "P", "P", "P", "P", "Cr", "Cr", "P", "P", "P", "P", "Cr", "Cr"], "cartesian_positions_angstrom": [[-1.892, -4.37, -15.17], [1.324, -7.124, -15.082], [-1.144, -6.734, -14.633], [2.027, -9.556, -14.574], [-0.112, -0.474, -14.105], [3.112, -3.276, -13.906], [0.97, -4.141, -13.75], [4.094, -6.771, -13.749], [-0.52, -2.583, -13.1], [3.787, -8.982, -13.087], [0.604, -6.227, -13.038], [2.782, -5.332, -12.626], [1.521, -2.089, -12.562], [1.653, -8.161, -12.394], [-2.475, -5.482, -12.125], [3.18, -5.477, -10.857], [4.686, -8.318, -10.727], [0.07, -5.544, -10.735], [1.576, -2.699, -10.664], [1.579, -8.292, -10.639], [-3.143, -5.524, -10.526], [-0.033, -3.691, -10.183], [4.771, -6.498, -10.156], [3.13, -3.657, -10.081], [1.594, -6.394, -10.045], [3.184, -9.183, -9.97], [-1.455, -6.447, -9.945], [4.775, -6.436, -8.163], [-0.009, -3.676, -8.144], [3.182, -3.689, -8.126], [1.614, -6.439, -8.097], [3.17, -9.201, -8.044], [-1.569, -6.437, -8.021], [-1.587, -2.754, -7.483], [1.578, -2.776, -7.47], [6.368, -5.531, -7.464], [3.207, -5.524, -7.464], [0.021, -5.491, -7.449], [1.578, -8.278, -7.449], [1.587, -8.28, -5.502], [0.01, -5.514, -5.498], [-1.592, -2.756, -5.519], [3.197, -5.522, -5.512], [1.595, -2.767, -5.511], [-0.003, -0.004, -5.507], [3.186, -3.682, -4.867], [-1.59, -6.444, -4.879], [3.19, -9.204, -4.878], [1.599, -6.439, -4.868], [-0.0, -3.676, -4.868], [4.786, -6.445, -4.867], [3.188, -3.682, -2.917], [-1.594, -6.443, -2.917], [3.188, -9.204, -2.917], [1.594, -6.443, -2.917], [0.0, -3.682, -2.917], [4.783, -6.443, -2.917], [1.594, -8.284, -2.277], [0.0, -5.522, -2.277], [-1.594, -2.761, -2.277], [3.188, -5.522, -2.277], [1.594, -2.761, -2.277], [0.0, 0.0, -2.277], [1.594, -8.284, -0.32], [0.0, -5.522, -0.32], [-1.594, -2.761, -0.32], [3.188, -5.522, -0.32], [1.594, -2.761, -0.32], [0.0, 0.0, -0.32], [3.188, -3.682, 0.32], [-1.594, -6.443, 0.32], [3.188, -9.204, 0.32], [1.594, -6.443, 0.32], [0.0, -3.682, 0.32], [4.783, -6.443, 0.32], [3.188, -3.682, 2.277], [-1.594, -6.443, 2.277], [3.188, -9.204, 2.277], [1.594, -6.443, 2.277], [0.0, -3.682, 2.277], [4.783, -6.443, 2.277], [1.594, -8.284, 2.917], [0.0, -5.522, 2.917], [-1.594, -2.761, 2.917], [3.188, -5.522, 2.917], [1.594, -2.761, 2.917], [0.0, 0.0, 2.917], [1.587, -8.292, 4.871], [0.001, -5.534, 4.868], [-1.596, -2.772, 4.869], [3.178, -5.535, 4.877], [1.594, -2.77, 4.876], [-0.002, -0.008, 4.871], [3.188, -3.695, 5.515], [-1.591, -6.447, 5.505], [3.181, -9.209, 5.501], [1.584, -6.459, 5.522], [-0.003, -3.697, 5.501], [4.777, -6.453, 5.501], [-0.007, -3.707, 7.449], [3.175, -9.21, 7.449], [4.773, -6.459, 7.451], [3.184, -3.705, 7.475], [1.569, -6.476, 7.488], [-1.591, -6.444, 7.46], [3.179, -11.049, 8.06], [1.576, -2.773, 8.069], [-1.597, -2.784, 8.088], [3.167, -5.557, 8.095], [-0.003, -5.524, 8.141], [1.592, -8.318, 8.141], [1.567, -2.762, 10.0], [3.184, -11.053, 10.011], [-1.598, -2.776, 10.008], [3.138, -5.579, 10.049], [-0.014, -5.52, 10.137], [1.599, -8.365, 10.134], [-1.629, -6.472, 10.591], [4.769, -6.455, 10.624], [3.127, -3.719, 10.668], [3.262, -9.252, 10.754], [1.553, -6.51, 10.778], [-0.02, -3.633, 10.884], [2.284, -3.982, 12.836], [5.341, -6.779, 12.88], [-2.12, -4.082, 13.056], [1.185, -6.873, 13.185], [0.101, -3.166, 13.405], [3.305, -5.906, 13.56], [-0.226, -5.346, 14.019], [2.983, -8.102, 14.101], [-2.414, -6.201, 14.237], [0.791, -8.941, 14.328], [1.867, -2.617, 14.802], [5.095, -5.334, 14.827], [-0.606, -2.305, 15.502], [2.586, -5.051, 15.527], [3.67, -7.03, 16.165], [0.477, -4.263, 16.138], [1.501, -7.868, 16.162], [-1.689, -5.114, 16.1], [0.15, -6.387, 16.979], [3.351, -9.162, 16.985], [1.172, -1.727, 17.008], [4.367, -4.491, 17.031], [5.434, -6.466, 17.667], [2.243, -3.7, 17.687], [-0.211, -3.353, 18.25], [2.979, -6.11, 18.269], [4.049, -8.084, 18.926], [0.857, -5.32, 18.93], [1.889, -8.934, 18.934], [-1.301, -6.18, 18.928], [0.551, -7.458, 19.785], [-2.639, -4.702, 19.771], [1.584, -2.8, 19.778], [4.767, -5.553, 19.784], [-0.544, -2.006, 20.445], [2.654, -4.765, 20.485], [0.195, -4.396, 21.024], [3.386, -7.153, 21.044], [-1.93, -3.609, 21.668], [1.265, -6.373, 21.715], [2.28, -9.99, 21.708], [-0.891, -7.242, 21.714], [0.958, -8.536, 22.605], [-2.254, -5.78, 22.502], [1.99, -3.837, 22.572], [5.15, -6.602, 22.562]]}}, {"contact_face": "(001)", "contact_strains_percent": [3.8, -2.8], "area_angstrom2": 61.6, "formula": "Cr25Ga63N63P52", "electron_barrier_eV": 0.74, "hole_barrier_eV": 2.41, "interface_energy_J_per_m2": 1.72, "rough_electron_barrier_at_the_opposite_face_eV": 0.49, "k_mesh": [4, 4, 1], "largest_force_eV_per_angstrom": 0.029, "relaxation_settled": true, "thickest_mixed_layer_angstrom": 0.0, "contact_atoms": 77, "contact_atoms_over_3.6_angstrom_from_the_semiconductors": 60, "structure_from_the_learned_potential": {"lattice_angstrom": [[-1.594, 8.284, 0.0], [-6.377, -5.523, 0.0], [-2.63, -0.824, 39.881]], "species": ["P", "P", "P", "P", "P", "P", "P", "P", "P", "P", "Cr", "Cr", "Cr", "Cr", "P", "Cr", "P", "P", "P", "P", "N", "N", "N", "N", "N", "N", "N", "Ga", "Ga", "Ga", "Ga", "Ga", "Ga", "Ga", "N", "N", "N", "N", "N", "N", "N", "Ga", "Ga", "Ga", "Ga", "Ga", "Ga", "Ga", "N", "N", "N", "N", "N", "N", "N", "Ga", "Ga", "Ga", "Ga", "Ga", "Ga", "Ga", "N", "N", "N", "N", "N", "N", "N", "Ga", "Ga", "Ga", "Ga", "Ga", "Ga", "Ga", "N", "N", "N", "N", "N", "N", "N", "Ga", "Ga", "Ga", "Ga", "Ga", "Ga", "Ga", "N", "N", "N", "N", "N", "N", "N", "Ga", "Ga", "Ga", "Ga", "Ga", "Ga", "Ga", "N", "N", "N", "N", "N", "N", "N", "Ga", "Ga", "Ga", "Ga", "Ga", "Ga", "Ga", "N", "N", "N", "N", "N", "N", "N", "Ga", "Ga", "Ga", "Ga", "Ga", "Ga", "Ga", "N", "N", "N", "N", "N", "N", "N", "Ga", "Ga", "Ga", "Ga", "Ga", "Ga", "Ga", "P", "P", "P", "P", "P", "P", "P", "Cr", "Cr", "Cr", "Cr", "Cr", "P", "P", "P", "P", "P", "P", "P", "P", "P", "P", "Cr", "Cr", "Cr", "Cr", "Cr", "P", "P", "P", "P", "P", "P", "P", "P", "P", "P", "Cr", "Cr", "Cr", "Cr", "Cr", "P", "P", "P", "P", "P", "P", "P", "P", "P", "P", "Cr", "Cr", "Cr", "Cr", "Cr"], "cartesian_positions_angstrom": [[-5.664, 0.426, -14.996], [-2.776, 0.97, -14.959], [-2.145, 5.383, -14.957], [-6.275, -4.027, -14.923], [-4.992, 4.806, -14.924], [-6.682, -1.868, -14.644], [-3.199, 3.128, -14.606], [-3.79, -1.304, -14.596], [-6.124, 2.593, -14.533], [-0.975, -0.722, -14.492], [-5.387, -0.851, -13.108], [-1.861, 4.077, -13.078], [-4.758, 3.474, -12.947], [-2.606, -0.192, -12.933], [-4.36, 1.162, -12.886], [-6.089, -5.231, -12.856], [-1.426, 1.885, -12.464], [-7.074, 0.465, -12.391], [-4.856, -3.162, -12.341], [-3.552, 5.525, -12.3], [-1.578, 2.655, -10.832], [-3.1, -0.042, -10.757], [-4.745, 2.85, -10.754], [-6.462, 0.061, -10.757], [-7.907, 2.8, -10.714], [-4.808, -2.806, -10.635], [-3.253, 5.531, -10.586], [-4.714, -0.901, -10.146], [-3.246, 1.801, -10.121], [-1.627, 4.55, -10.08], [-6.321, 1.953, -10.062], [-1.519, -0.859, -10.044], [-6.384, -3.739, -9.96], [-4.803, 4.558, -9.92], [-4.784, -0.914, -8.187], [-1.597, 4.573, -8.154], [-3.19, 1.843, -8.15], [-6.36, 1.847, -8.113], [-1.568, -0.916, -8.094], [-6.384, -3.672, -8.057], [-4.791, 4.609, -8.022], [-6.371, -0.002, -7.496], [-3.182, 0.002, -7.485], [-3.175, 5.533, -7.446], [-1.617, 2.752, -7.444], [-4.772, 2.747, -7.43], [-7.954, 2.755, -7.428], [-4.792, -2.73, -7.434], [-4.784, -2.749, -5.502], [-6.378, -0.004, -5.545], [-3.192, -0.001, -5.534], [-4.779, 2.755, -5.498], [0.006, 0.0, -5.497], [-1.6, 2.762, -5.51], [-3.179, 5.523, -5.51], [-6.376, -3.678, -4.858], [-1.588, 4.604, -4.86], [-4.783, -0.91, -4.861], [-6.375, 1.833, -4.86], [-1.596, -0.918, -4.863], [-3.187, 1.834, -4.856], [-4.779, 4.604, -4.862], [-6.377, -3.682, -2.917], [-1.594, 4.602, -2.917], [-4.783, -0.92, -2.917], [-6.377, 1.841, -2.917], [-1.594, -0.92, -2.917], [-3.188, 1.841, -2.917], [-4.783, 4.602, -2.917], [-4.783, -2.761, -2.277], [-6.377, 0.0, -2.277], [-3.188, 0.0, -2.277], [-4.783, 2.761, -2.277], [0.0, 0.0, -2.277], [-1.594, 2.761, -2.277], [-3.188, 5.522, -2.277], [-4.783, -2.761, -0.32], [-6.377, 0.0, -0.32], [-3.188, 0.0, -0.32], [-4.783, 2.761, -0.32], [0.0, 0.0, -0.32], [-1.594, 2.761, -0.32], [-3.188, 5.522, -0.32], [-6.377, -3.682, 0.32], [-1.594, 4.602, 0.32], [-4.783, -0.92, 0.32], [-6.377, 1.841, 0.32], [-1.594, -0.92, 0.32], [-3.188, 1.841, 0.32], [-4.783, 4.602, 0.32], [-6.377, -3.682, 2.277], [-1.594, 4.602, 2.277], [-4.783, -0.92, 2.277], [-6.377, 1.841, 2.277], [-1.594, -0.92, 2.277], [-3.188, 1.841, 2.277], [-4.783, 4.602, 2.277], [-4.783, -2.761, 2.917], [-6.377, 0.0, 2.917], [-3.188, 0.0, 2.917], [-4.783, 2.761, 2.917], [0.0, 0.0, 2.917], [-1.594, 2.761, 2.917], [-3.188, 5.522, 2.917], [-4.786, -2.769, 4.881], [-6.381, 0.004, 4.881], [-3.186, 0.0, 4.886], [-4.784, 2.76, 4.874], [0.001, -0.002, 4.879], [-1.593, 2.762, 4.876], [-3.19, 5.523, 4.874], [-6.384, -3.689, 5.506], [-1.6, 4.602, 5.496], [-4.788, -0.924, 5.491], [-6.375, 1.848, 5.508], [-1.587, -0.924, 5.505], [-3.189, 1.85, 5.498], [-4.778, 4.599, 5.496], [-4.772, 4.592, 7.46], [-1.611, 4.606, 7.461], [-3.185, 1.865, 7.464], [-4.796, -0.932, 7.458], [-6.391, -3.7, 7.482], [-6.371, 1.852, 7.484], [-1.584, -0.927, 7.48], [-3.192, 0.015, 8.023], [-4.778, -2.791, 8.045], [-6.398, 0.003, 8.054], [-1.589, 2.778, 8.096], [-3.2, 5.518, 8.105], [-4.776, 2.769, 8.114], [-7.966, 2.75, 8.13], [-3.221, 0.034, 9.956], [-4.764, -2.832, 10.002], [-6.419, -0.008, 10.017], [-1.574, 2.809, 10.086], [-3.213, 5.522, 10.1], [-4.764, 2.779, 10.109], [-7.954, 2.73, 10.152], [-4.809, -0.969, 10.483], [-1.656, -0.9, 10.661], [-3.159, 1.848, 10.677], [-6.364, -3.674, 10.699], [-1.611, 4.649, 10.749], [-6.316, 1.792, 10.746], [-4.79, 4.604, 10.778], [-4.735, -1.011, 12.776], [-2.516, -0.675, 12.857], [-5.604, 1.084, 13.015], [-2.744, 1.56, 13.021], [-6.311, -3.515, 13.066], [-4.786, 4.576, 13.311], [-1.819, 5.128, 13.352], [-4.894, -2.529, 14.606], [-1.406, 2.561, 14.648], [-3.589, 6.216, 14.652], [-4.282, 2.061, 14.678], [-7.104, 1.263, 14.739], [-0.888, 0.029, 15.258], [-6.109, 3.403, 15.284], [-6.644, -0.993, 15.323], [-3.168, 3.997, 15.352], [-3.784, -0.463, 15.372], [-5.578, 1.12, 16.47], [-6.239, -3.303, 16.451], [-2.086, 6.066, 16.503], [-2.718, 1.683, 16.46], [-3.36, -2.778, 16.47], [-5.113, -1.274, 17.161], [-7.391, 2.611, 17.16], [-1.614, 3.717, 17.158], [-2.264, -0.718, 17.147], [-4.517, 3.159, 17.162], [-6.086, 3.604, 18.788], [-6.695, -0.811, 18.789], [-0.981, 0.298, 18.786], [-3.206, 4.15, 18.786], [-3.831, -0.261, 18.791], [-4.887, -2.536, 19.156], [-7.125, 1.336, 19.147], [-1.382, 2.444, 19.151], [-3.613, 6.3, 19.152], [-4.255, 1.889, 19.148], [-5.834, 2.327, 20.785], [-6.46, -2.09, 20.787], [-2.325, 7.302, 20.783], [-2.959, 2.877, 20.784], [-3.593, -1.534, 20.783], [-5.364, -0.042, 21.468], [-6.014, -4.458, 21.468], [-1.86, 4.927, 21.458], [-2.501, 0.513, 21.474], [-4.737, 4.375, 21.457], [-7.165, 1.509, 22.615], [-1.41, 2.613, 22.614], [-3.652, 6.478, 22.616], [-4.291, 2.056, 22.608], [-4.912, -2.356, 22.62], [-6.69, -0.866, 23.277], [-0.968, 0.239, 23.301], [-3.202, 4.097, 23.253], [-3.82, -0.321, 23.295], [-6.073, 3.552, 23.279]]}, "structure_relaxed_in_r2scan": {"lattice_angstrom": [[-1.594, 8.284, 0.0], [-6.377, -5.523, 0.0], [-2.63, -0.884, 39.891]], "species": ["P", "P", "P", "P", "P", "P", "P", "P", "P", "P", "Cr", "Cr", "Cr", "Cr", "P", "Cr", "P", "P", "P", "P", "N", "N", "N", "N", "N", "N", "N", "Ga", "Ga", "Ga", "Ga", "Ga", "Ga", "Ga", "N", "N", "N", "N", "N", "N", "N", "Ga", "Ga", "Ga", "Ga", "Ga", "Ga", "Ga", "N", "N", "N", "N", "N", "N", "N", "Ga", "Ga", "Ga", "Ga", "Ga", "Ga", "Ga", "N", "N", "N", "N", "N", "N", "N", "Ga", "Ga", "Ga", "Ga", "Ga", "Ga", "Ga", "N", "N", "N", "N", "N", "N", "N", "Ga", "Ga", "Ga", "Ga", "Ga", "Ga", "Ga", "N", "N", "N", "N", "N", "N", "N", "Ga", "Ga", "Ga", "Ga", "Ga", "Ga", "Ga", "N", "N", "N", "N", "N", "N", "N", "Ga", "Ga", "Ga", "Ga", "Ga", "Ga", "Ga", "N", "N", "N", "N", "N", "N", "N", "Ga", "Ga", "Ga", "Ga", "Ga", "Ga", "Ga", "N", "N", "N", "N", "N", "N", "N", "Ga", "Ga", "Ga", "Ga", "Ga", "Ga", "Ga", "P", "P", "P", "P", "P", "P", "P", "Cr", "Cr", "Cr", "Cr", "Cr", "P", "P", "P", "P", "P", "P", "P", "P", "P", "P", "Cr", "Cr", "Cr", "Cr", "Cr", "P", "P", "P", "P", "P", "P", "P", "P", "P", "P", "Cr", "Cr", "Cr", "Cr", "Cr", "P", "P", "P", "P", "P", "P", "P", "P", "P", "P", "Cr", "Cr", "Cr", "Cr", "Cr"], "cartesian_positions_angstrom": [[-5.651, 0.448, -15.012], [-2.787, 0.994, -14.975], [-2.133, 5.395, -14.982], [-6.289, -4.026, -14.945], [-4.986, 4.801, -14.949], [-6.68, -1.846, -14.692], [-3.199, 3.181, -14.622], [-3.785, -1.294, -14.638], [-6.138, 2.643, -14.546], [-0.995, -0.692, -14.512], [-5.397, -0.872, -13.148], [-1.835, 4.089, -13.089], [-4.753, 3.508, -12.972], [-2.624, -0.191, -12.955], [-4.391, 1.165, -12.958], [-6.095, -5.224, -12.87], [-1.446, 1.877, -12.505], [-7.044, 0.476, -12.426], [-4.852, -3.178, -12.389], [-3.531, 5.51, -12.346], [-1.582, 2.655, -10.824], [-3.119, -0.033, -10.707], [-4.748, 2.827, -10.704], [-6.469, 0.062, -10.742], [-7.92, 2.791, -10.678], [-4.812, -2.804, -10.641], [-3.254, 5.526, -10.592], [-4.73, -0.899, -10.155], [-3.238, 1.806, -10.113], [-1.629, 4.55, -10.087], [-6.334, 1.946, -10.064], [-1.535, -0.864, -10.052], [-6.388, -3.733, -9.977], [-4.807, 4.56, -9.941], [-4.791, -0.917, -8.172], [-1.6, 4.574, -8.142], [-3.188, 1.841, -8.125], [-6.364, 1.844, -8.094], [-1.572, -0.922, -8.08], [-6.386, -3.675, -8.052], [-4.794, 4.608, -8.02], [-6.375, -0.004, -7.497], [-3.186, -0.004, -7.494], [-3.179, 5.528, -7.454], [-1.614, 2.75, -7.446], [-4.774, 2.747, -7.441], [-7.958, 2.753, -7.44], [-4.794, -2.735, -7.444], [-4.785, -2.752, -5.499], [-6.379, -0.006, -5.532], [-3.192, -0.003, -5.527], [-4.78, 2.756, -5.494], [0.004, 0.001, -5.493], [-1.599, 2.76, -5.502], [-3.18, 5.52, -5.504], [-6.377, -3.68, -4.866], [-1.591, 4.601, -4.866], [-4.784, -0.913, -4.869], [-6.376, 1.834, -4.869], [-1.596, -0.919, -4.872], [-3.189, 1.833, -4.866], [-4.781, 4.602, -4.871], [-6.377, -3.682, -2.917], [-1.594, 4.602, -2.917], [-4.783, -0.92, -2.917], [-6.377, 1.841, -2.917], [-1.594, -0.92, -2.917], [-3.188, 1.841, -2.917], [-4.783, 4.602, -2.917], [-4.783, -2.761, -2.277], [-6.377, 0.0, -2.277], [-3.188, 0.0, -2.277], [-4.783, 2.761, -2.277], [0.0, 0.0, -2.277], [-1.594, 2.761, -2.277], [-3.188, 5.522, -2.277], [-4.783, -2.761, -0.32], [-6.377, 0.0, -0.32], [-3.188, 0.0, -0.32], [-4.783, 2.761, -0.32], [0.0, 0.0, -0.32], [-1.594, 2.761, -0.32], [-3.188, 5.522, -0.32], [-6.377, -3.682, 0.32], [-1.594, 4.602, 0.32], [-4.783, -0.92, 0.32], [-6.377, 1.841, 0.32], [-1.594, -0.92, 0.32], [-3.188, 1.841, 0.32], [-4.783, 4.602, 0.32], [-6.377, -3.682, 2.277], [-1.594, 4.602, 2.277], [-4.783, -0.92, 2.277], [-6.377, 1.841, 2.277], [-1.594, -0.92, 2.277], [-3.188, 1.841, 2.277], [-4.783, 4.602, 2.277], [-4.783, -2.761, 2.917], [-6.377, 0.0, 2.917], [-3.188, 0.0, 2.917], [-4.783, 2.761, 2.917], [0.0, 0.0, 2.917], [-1.594, 2.761, 2.917], [-3.188, 5.522, 2.917], [-4.786, -2.771, 4.87], [-6.38, 0.002, 4.872], [-3.185, -0.001, 4.877], [-4.781, 2.759, 4.866], [0.002, -0.004, 4.869], [-1.589, 2.76, 4.865], [-3.189, 5.522, 4.864], [-6.383, -3.691, 5.515], [-1.6, 4.598, 5.505], [-4.788, -0.928, 5.498], [-6.375, 1.846, 5.514], [-1.585, -0.926, 5.513], [-3.184, 1.85, 5.506], [-4.779, 4.599, 5.502], [-4.773, 4.595, 7.448], [-1.611, 4.598, 7.453], [-3.174, 1.866, 7.457], [-4.797, -0.94, 7.447], [-6.388, -3.704, 7.472], [-6.368, 1.85, 7.472], [-1.58, -0.931, 7.469], [-3.192, 0.011, 8.029], [-4.779, -2.8, 8.076], [-6.4, -0.002, 8.066], [-1.574, 2.775, 8.133], [-3.196, 5.512, 8.122], [-4.77, 2.77, 8.117], [-7.964, 2.748, 8.149], [-3.222, 0.03, 9.94], [-4.771, -2.838, 10.017], [-6.419, -0.015, 10.002], [-1.545, 2.8, 10.11], [-3.21, 5.52, 10.093], [-4.754, 2.782, 10.081], [-7.954, 2.72, 10.14], [-4.811, -0.972, 10.5], [-1.659, -0.904, 10.672], [-3.153, 1.848, 10.672], [-6.344, -3.701, 10.798], [-1.608, 4.653, 10.798], [-6.307, 1.789, 10.733], [-4.787, 4.602, 10.8], [-4.756, -0.936, 12.781], [-2.523, -0.617, 12.851], [-5.628, 1.15, 12.961], [-2.75, 1.611, 12.998], [-6.18, -3.907, 13.218], [-4.792, 4.624, 13.323], [-1.833, 5.111, 13.366], [-4.899, -2.446, 14.59], [-1.433, 2.545, 14.625], [-3.595, 6.296, 14.622], [-4.322, 2.143, 14.606], [-7.115, 1.306, 14.664], [-0.948, 0.109, 15.263], [-6.082, 3.522, 15.357], [-6.67, -0.955, 15.287], [-3.178, 4.056, 15.357], [-3.827, -0.381, 15.395], [-5.602, 1.142, 16.4], [-6.265, -3.263, 16.469], [-2.088, 6.112, 16.498], [-2.733, 1.717, 16.419], [-3.37, -2.736, 16.431], [-5.131, -1.261, 17.147], [-7.402, 2.653, 17.126], [-1.63, 3.76, 17.143], [-2.277, -0.696, 17.14], [-4.515, 3.187, 17.148], [-6.085, 3.612, 18.782], [-6.71, -0.79, 18.779], [-0.988, 0.319, 18.772], [-3.214, 4.166, 18.785], [-3.845, -0.259, 18.79], [-4.9, -2.526, 19.117], [-7.134, 1.356, 19.104], [-1.395, 2.463, 19.108], [-3.622, 6.314, 19.115], [-4.261, 1.893, 19.107], [-5.839, 2.34, 20.739], [-6.47, -2.079, 20.75], [-2.329, 7.314, 20.744], [-2.968, 2.883, 20.744], [-3.599, -1.53, 20.749], [-5.373, -0.053, 21.448], [-6.016, -4.468, 21.444], [-1.87, 4.916, 21.434], [-2.506, 0.503, 21.457], [-4.742, 4.363, 21.428], [-7.164, 1.489, 22.587], [-1.416, 2.589, 22.593], [-3.655, 6.45, 22.585], [-4.301, 2.034, 22.586], [-4.915, -2.383, 22.595], [-6.691, -0.9, 23.263], [-0.968, 0.192, 23.281], [-3.199, 4.065, 23.24], [-3.826, -0.371, 23.281], [-6.065, 3.51, 23.258]]}}, {"contact_face": "(20-1)", "contact_strains_percent": [0.7, -5.8], "area_angstrom2": 70.4, "formula": "Cr32Ga72N72P64", "electron_barrier_eV": 0.88, "hole_barrier_eV": 2.28, "interface_energy_J_per_m2": 1.62, "rough_electron_barrier_at_the_opposite_face_eV": 0.3, "k_mesh": [4, 2, 1], "largest_force_eV_per_angstrom": 0.064, "relaxation_settled": true, "thickest_mixed_layer_angstrom": 0.0, "contact_atoms": 96, "contact_atoms_over_3.6_angstrom_from_the_semiconductors": 74, "structure_from_the_learned_potential": {"lattice_angstrom": [[-6.377, 0.0, 0.0], [3.188, -11.045, 0.0], [-2.617, -1.508, 40.462]], "species": ["P", "P", "P", "P", "P", "P", "P", "P", "Cr", "Cr", "Cr", "Cr", "Cr", "Cr", "Cr", "Cr", "P", "P", "P", "P", "P", "P", "P", "P", "N", "N", "N", "N", "N", "N", "N", "Ga", "Ga", "Ga", "Ga", "Ga", "Ga", "N", "Ga", "Ga", "N", "N", "N", "N", "N", "N", "N", "N", "Ga", "Ga", "Ga", "Ga", "Ga", "Ga", "Ga", "Ga", "N", "N", "N", "N", "N", "N", "N", "N", "Ga", "Ga", "Ga", "Ga", "Ga", "Ga", "Ga", "Ga", "N", "N", "N", "N", "N", "N", "N", "N", "Ga", "Ga", "Ga", "Ga", "Ga", "Ga", "Ga", "Ga", "N", "N", "N", "N", "N", "N", "N", "N", "Ga", "Ga", "Ga", "Ga", "Ga", "Ga", "Ga", "Ga", "N", "N", "N", "N", "N", "N", "N", "N", "Ga", "Ga", "Ga", "Ga", "Ga", "Ga", "Ga", "Ga", "N", "N", "N", "N", "N", "N", "N", "N", "Ga", "Ga", "Ga", "Ga", "Ga", "Ga", "Ga", "Ga", "N", "N", "N", "N", "N", "N", "N", "N", "Ga", "Ga", "Ga", "Ga", "Ga", "Ga", "Ga", "Ga", "N", "N", "N", "N", "N", "N", "N", "N", "Ga", "Ga", "Ga", "Ga", "Ga", "Ga", "Ga", "Ga", "P", "P", "P", "P", "P", "P", "P", "P", "Cr", "Cr", "Cr", "Cr", "Cr", "Cr", "Cr", "Cr", "P", "P", "P", "P", "P", "P", "P", "P", "P", "P", "P", "P", "P", "P", "P", "P", "Cr", "Cr", "Cr", "Cr", "Cr", "Cr", "Cr", "Cr", "P", "P", "P", "P", "P", "P", "P", "P", "P", "P", "P", "P", "P", "P", "P", "P", "Cr", "Cr", "Cr", "Cr", "Cr", "Cr", "Cr", "Cr", "P", "P", "P", "P", "P", "P", "P", "P"], "cartesian_positions_angstrom": [[-0.148, -8.613, -15.228], [-1.709, -3.046, -15.192], [-0.942, -5.798, -15.206], [-2.478, -0.293, -15.114], [-4.293, -6.657, -14.879], [-3.459, -9.334, -14.858], [-5.008, -3.922, -14.834], [-5.814, -1.092, -14.8], [-2.186, -7.584, -14.534], [-2.972, -4.89, -14.475], [-3.769, -2.081, -14.262], [-1.42, -10.326, -14.199], [0.196, -7.037, -13.672], [-0.473, -4.25, -13.641], [1.107, -9.676, -13.575], [-1.258, -1.506, -13.538], [-2.388, -3.383, -12.812], [-5.517, -2.627, -12.651], [-1.155, -8.486, -12.668], [3.051, -10.797, -12.613], [-3.144, -0.329, -12.595], [1.89, -7.871, -12.386], [-3.597, -5.73, -12.361], [0.559, -5.453, -12.19], [-4.989, -2.747, -10.871], [-1.49, -8.333, -10.887], [3.158, -10.96, -10.826], [-3.232, -0.088, -10.825], [-3.125, -5.563, -10.697], [1.684, -8.189, -10.663], [0.139, -5.527, -10.533], [-3.263, -3.626, -10.116], [0.08, -9.259, -10.138], [-4.851, -0.936, -10.121], [-1.507, -6.484, -10.098], [-1.603, -0.95, -10.079], [-3.1, -9.182, -10.071], [-1.657, -2.76, -10.468], [-0.101, -3.638, -9.958], [1.693, -6.447, -9.808], [-3.258, -3.693, -8.139], [0.028, -9.21, -8.194], [-4.798, -0.924, -8.18], [-1.575, -6.452, -8.158], [-3.146, -9.196, -8.149], [-1.596, -0.873, -8.133], [-0.012, -3.687, -8.045], [1.621, -6.456, -7.958], [-1.639, -2.742, -7.492], [-0.011, -11.045, -7.481], [-1.558, -8.284, -7.466], [3.191, -11.044, -7.464], [-4.803, -2.757, -7.433], [-3.15, -5.499, -7.415], [1.618, -8.328, -7.43], [-0.005, -5.516, -7.406], [-1.582, -8.285, -5.535], [-3.169, -5.518, -5.496], [-4.786, -2.752, -5.506], [1.601, -8.302, -5.509], [-0.001, -5.525, -5.49], [-1.608, -2.753, -5.538], [-0.01, -11.041, -5.542], [0.003, 0.002, -5.531], [-3.175, -9.21, -4.856], [1.603, -6.446, -4.858], [-0.012, -3.67, -4.86], [0.003, -9.212, -4.854], [-1.587, -6.448, -4.844], [-3.188, -3.67, -4.853], [-4.783, -0.916, -4.856], [-1.599, -0.918, -4.869], [-3.188, -9.204, -2.917], [1.594, -6.443, -2.917], [0.0, -3.682, -2.917], [0.0, -9.204, -2.917], [-1.594, -6.443, -2.917], [-3.188, -3.682, -2.917], [-4.783, -0.92, -2.917], [-1.594, -0.92, -2.917], [-1.594, -8.284, -2.277], [-3.188, -5.522, -2.277], [-4.783, -2.761, -2.277], [1.594, -8.284, -2.277], [0.0, -5.522, -2.277], [-1.594, -2.761, -2.277], [0.0, -11.045, -2.277], [0.0, 0.0, -2.277], [-1.594, -8.284, -0.32], [-3.188, -5.522, -0.32], [-4.783, -2.761, -0.32], [1.594, -8.284, -0.32], [0.0, -5.522, -0.32], [-1.594, -2.761, -0.32], [0.0, -11.045, -0.32], [0.0, 0.0, -0.32], [-3.188, -9.204, 0.32], [1.594, -6.443, 0.32], [0.0, -3.682, 0.32], [0.0, -9.204, 0.32], [-1.594, -6.443, 0.32], [-3.188, -3.682, 0.32], [-4.783, -0.92, 0.32], [-1.594, -0.92, 0.32], [-3.188, -9.204, 2.277], [1.594, -6.443, 2.277], [0.0, -3.682, 2.277], [0.0, -9.204, 2.277], [-1.594, -6.443, 2.277], [-3.188, -3.682, 2.277], [-4.783, -0.92, 2.277], [-1.594, -0.92, 2.277], [-1.594, -8.284, 2.917], [-3.188, -5.522, 2.917], [-4.783, -2.761, 2.917], [1.594, -8.284, 2.917], [0.0, -5.522, 2.917], [-1.594, -2.761, 2.917], [0.0, -11.045, 2.917], [0.0, 0.0, 2.917], [-1.601, -8.288, 4.876], [-3.196, -5.524, 4.878], [-4.781, -2.762, 4.882], [1.586, -8.285, 4.876], [-0.008, -5.52, 4.876], [-1.591, -2.76, 4.879], [0.008, -11.049, 4.879], [0.006, -0.003, 4.88], [-3.198, -9.206, 5.498], [1.582, -6.444, 5.496], [0.0, -3.68, 5.506], [-0.007, -9.208, 5.5], [-1.6, -6.446, 5.494], [-3.183, -3.681, 5.499], [-4.773, -0.919, 5.505], [-1.585, -0.921, 5.512], [-3.217, -9.204, 7.462], [-1.613, -6.451, 7.457], [1.563, -6.444, 7.46], [-3.173, -3.683, 7.466], [-4.751, -0.918, 7.474], [-0.021, -9.21, 7.466], [0.004, -3.68, 7.479], [-1.567, -0.92, 7.487], [-1.623, -8.292, 8.072], [-3.212, -5.532, 8.057], [1.564, -8.282, 8.081], [-3.158, 0.004, 8.103], [-4.766, -2.762, 8.076], [-0.032, -5.525, 8.085], [-3.15, -11.037, 8.091], [-1.587, -2.76, 8.104], [-3.249, -5.548, 10.011], [-1.667, -8.305, 10.036], [-4.74, -2.774, 10.036], [1.513, -8.275, 10.053], [-3.077, -11.034, 10.062], [-0.086, -5.522, 10.07], [0.098, -11.034, 10.097], [-1.581, -2.757, 10.107], [-0.087, -9.191, 10.702], [-1.469, -0.904, 10.675], [0.039, -3.672, 10.661], [-1.691, -6.474, 10.667], [1.529, -6.429, 10.663], [-3.177, -3.731, 10.691], [-4.663, -0.952, 10.73], [-3.267, -9.201, 10.729], [-1.229, -9.887, 12.963], [1.127, -6.337, 13.015], [2.041, -9.156, 13.017], [-2.04, -7.067, 13.012], [0.202, -3.539, 13.039], [-3.775, -1.486, 13.037], [-0.622, -0.837, 13.038], [-2.932, -4.256, 13.043], [-0.049, -8.126, 13.847], [-0.903, -5.311, 13.915], [0.703, -10.838, 13.95], [-1.741, -2.545, 13.975], [-4.776, -4.731, 14.672], [-3.942, -7.509, 14.666], [-5.591, -1.966, 14.706], [-3.161, -10.278, 14.718], [-1.895, -8.494, 15.162], [-2.728, -5.712, 15.188], [-4.325, -0.189, 15.206], [-3.565, -2.936, 15.221], [0.314, -6.521, 15.49], [1.129, -9.272, 15.517], [-0.516, -3.745, 15.538], [-1.303, -0.982, 15.556], [2.032, -7.56, 17.117], [2.826, -10.321, 17.135], [0.424, -2.037, 17.142], [1.222, -4.799, 17.124], [-1.346, -8.359, 17.296], [-3.746, -0.076, 17.334], [-2.962, -2.833, 17.342], [-2.156, -5.595, 17.313], [-0.089, -6.582, 17.878], [0.71, -9.34, 17.889], [-1.689, -1.058, 17.912], [-0.894, -3.82, 17.899], [-3.14, -8.759, 18.807], [-5.537, -0.477, 18.827], [-4.746, -3.237, 18.826], [-3.943, -5.996, 18.809], [-1.887, -6.976, 19.335], [-1.092, -9.735, 19.343], [-3.49, -1.456, 19.365], [-2.691, -4.219, 19.356], [1.124, -7.778, 19.57], [1.923, -10.541, 19.585], [-0.474, -2.262, 19.59], [0.323, -5.021, 19.576], [-3.54, -8.83, 21.21], [-5.931, -0.552, 21.232], [-5.132, -3.302, 21.241], [-4.333, -6.062, 21.217], [-0.526, -9.636, 21.449], [-2.922, -1.358, 21.474], [-2.125, -4.104, 21.465], [-1.327, -6.862, 21.442], [0.72, -7.846, 21.964], [1.522, -10.618, 21.984], [-0.868, -2.33, 21.999], [-0.073, -5.082, 21.982], [-2.322, -10.041, 22.888], [-4.722, -1.748, 22.942], [-3.92, -4.492, 22.908], [-3.124, -7.259, 22.87], [-1.075, -8.25, 23.464], [-0.257, -11.02, 23.491], [-2.64, -2.726, 23.529], [-1.854, -5.492, 23.497], [1.93, -9.045, 23.65], [-0.442, -0.774, 23.688], [0.346, -3.532, 23.7], [1.122, -6.285, 23.653]]}, "structure_relaxed_in_r2scan": {"lattice_angstrom": [[-6.377, 0.0, 0.0], [3.188, -11.045, 0.0], [-2.795, -1.385, 40.487]], "species": ["P", "P", "P", "P", "P", "P", "P", "P", "Cr", "Cr", "Cr", "Cr", "Cr", "Cr", "Cr", "Cr", "P", "P", "P", "P", "P", "P", "P", "P", "N", "N", "N", "N", "N", "N", "N", "Ga", "Ga", "Ga", "Ga", "Ga", "Ga", "N", "Ga", "Ga", "N", "N", "N", "N", "N", "N", "N", "N", "Ga", "Ga", "Ga", "Ga", "Ga", "Ga", "Ga", "Ga", "N", "N", "N", "N", "N", "N", "N", "N", "Ga", "Ga", "Ga", "Ga", "Ga", "Ga", "Ga", "Ga", "N", "N", "N", "N", "N", "N", "N", "N", "Ga", "Ga", "Ga", "Ga", "Ga", "Ga", "Ga", "Ga", "N", "N", "N", "N", "N", "N", "N", "N", "Ga", "Ga", "Ga", "Ga", "Ga", "Ga", "Ga", "Ga", "N", "N", "N", "N", "N", "N", "N", "N", "Ga", "Ga", "Ga", "Ga", "Ga", "Ga", "Ga", "Ga", "N", "N", "N", "N", "N", "N", "N", "N", "Ga", "Ga", "Ga", "Ga", "Ga", "Ga", "Ga", "Ga", "N", "N", "N", "N", "N", "N", "N", "N", "Ga", "Ga", "Ga", "Ga", "Ga", "Ga", "Ga", "Ga", "N", "N", "N", "N", "N", "N", "N", "N", "Ga", "Ga", "Ga", "Ga", "Ga", "Ga", "Ga", "Ga", "P", "P", "P", "P", "P", "P", "P", "P", "Cr", "Cr", "Cr", "Cr", "Cr", "Cr", "Cr", "Cr", "P", "P", "P", "P", "P", "P", "P", "P", "P", "P", "P", "P", "P", "P", "P", "P", "Cr", "Cr", "Cr", "Cr", "Cr", "Cr", "Cr", "Cr", "P", "P", "P", "P", "P", "P", "P", "P", "P", "P", "P", "P", "P", "P", "P", "P", "Cr", "Cr", "Cr", "Cr", "Cr", "Cr", "Cr", "Cr", "P", "P", "P", "P", "P", "P", "P", "P"], "cartesian_positions_angstrom": [[-0.15, -8.681, -15.243], [-1.752, -3.125, -15.244], [-0.953, -5.864, -15.261], [-2.489, -0.376, -15.134], [-4.267, -6.758, -14.875], [-3.423, -9.441, -14.898], [-5.009, -4.013, -14.86], [-5.815, -1.14, -14.798], [-2.155, -7.69, -14.62], [-2.984, -4.953, -14.513], [-3.768, -2.156, -14.301], [-1.394, -10.378, -14.098], [0.138, -7.072, -13.625], [-0.505, -4.286, -13.652], [1.166, -9.717, -13.592], [-1.275, -1.581, -13.521], [-2.544, -3.509, -12.806], [-5.572, -2.645, -12.719], [-1.3, -8.462, -12.661], [3.06, -10.847, -12.62], [-3.09, -0.337, -12.579], [1.78, -7.904, -12.341], [-3.663, -5.813, -12.35], [0.523, -5.465, -12.198], [-4.972, -2.736, -10.857], [-1.536, -8.338, -10.815], [3.158, -10.963, -10.8], [-3.223, -0.075, -10.787], [-3.16, -5.618, -10.67], [1.624, -8.225, -10.607], [0.128, -5.529, -10.514], [-3.222, -3.614, -10.307], [0.027, -9.263, -10.101], [-4.851, -0.944, -10.125], [-1.521, -6.484, -10.086], [-1.59, -0.918, -10.063], [-3.136, -9.19, -10.056], [-1.593, -2.722, -10.32], [-0.049, -3.637, -9.954], [1.669, -6.455, -9.797], [-3.257, -3.705, -8.172], [0.006, -9.21, -8.147], [-4.801, -0.926, -8.163], [-1.579, -6.45, -8.13], [-3.164, -9.2, -8.119], [-1.601, -0.847, -8.093], [0.009, -3.702, -8.021], [1.615, -6.468, -7.94], [-1.644, -2.753, -7.582], [-0.022, -11.047, -7.47], [-1.578, -8.28, -7.462], [3.192, -11.049, -7.455], [-4.78, -2.774, -7.454], [-3.158, -5.483, -7.435], [1.604, -8.331, -7.423], [-0.005, -5.52, -7.404], [-1.589, -8.284, -5.518], [-3.173, -5.517, -5.493], [-4.783, -2.753, -5.502], [1.597, -8.302, -5.49], [-0.004, -5.527, -5.474], [-1.61, -2.754, -5.562], [-0.015, -11.042, -5.52], [0.005, 0.001, -5.51], [-3.18, -9.213, -4.86], [1.603, -6.442, -4.867], [-0.018, -3.664, -4.882], [-0.003, -9.213, -4.86], [-1.593, -6.445, -4.853], [-3.182, -3.667, -4.871], [-4.785, -0.923, -4.862], [-1.601, -0.93, -4.887], [-3.188, -9.204, -2.917], [1.594, -6.443, -2.917], [0.0, -3.682, -2.917], [0.0, -9.204, -2.917], [-1.594, -6.443, -2.917], [-3.188, -3.682, -2.917], [-4.783, -0.92, -2.917], [-1.594, -0.92, -2.917], [-1.594, -8.284, -2.277], [-3.188, -5.522, -2.277], [-4.783, -2.761, -2.277], [1.594, -8.284, -2.277], [0.0, -5.522, -2.277], [-1.594, -2.761, -2.277], [0.0, -11.045, -2.277], [0.0, 0.0, -2.277], [-1.594, -8.284, -0.32], [-3.188, -5.522, -0.32], [-4.783, -2.761, -0.32], [1.594, -8.284, -0.32], [0.0, -5.522, -0.32], [-1.594, -2.761, -0.32], [0.0, -11.045, -0.32], [0.0, 0.0, -0.32], [-3.188, -9.204, 0.32], [1.594, -6.443, 0.32], [0.0, -3.682, 0.32], [0.0, -9.204, 0.32], [-1.594, -6.443, 0.32], [-3.188, -3.682, 0.32], [-4.783, -0.92, 0.32], [-1.594, -0.92, 0.32], [-3.188, -9.204, 2.277], [1.594, -6.443, 2.277], [0.0, -3.682, 2.277], [0.0, -9.204, 2.277], [-1.594, -6.443, 2.277], [-3.188, -3.682, 2.277], [-4.783, -0.92, 2.277], [-1.594, -0.92, 2.277], [-1.594, -8.284, 2.917], [-3.188, -5.522, 2.917], [-4.783, -2.761, 2.917], [1.594, -8.284, 2.917], [0.0, -5.522, 2.917], [-1.594, -2.761, 2.917], [0.0, -11.045, 2.917], [0.0, 0.0, 2.917], [-1.592, -8.286, 4.864], [-3.191, -5.521, 4.866], [-4.777, -2.759, 4.871], [1.593, -8.282, 4.864], [-0.004, -5.516, 4.865], [-1.587, -2.756, 4.87], [0.014, -11.047, 4.867], [0.011, -0.002, 4.872], [-3.189, -9.203, 5.505], [1.587, -6.44, 5.501], [0.005, -3.677, 5.515], [0.002, -9.209, 5.508], [-1.595, -6.445, 5.5], [-3.179, -3.677, 5.506], [-4.765, -0.917, 5.515], [-1.581, -0.918, 5.523], [-3.196, -9.201, 7.45], [-1.603, -6.453, 7.444], [1.571, -6.438, 7.447], [-3.168, -3.68, 7.454], [-4.738, -0.917, 7.468], [-0.001, -9.215, 7.455], [0.012, -3.677, 7.472], [-1.561, -0.919, 7.482], [-1.599, -8.296, 8.088], [-3.201, -5.529, 8.066], [1.583, -8.28, 8.092], [-3.148, 0.006, 8.136], [-4.756, -2.759, 8.103], [-0.026, -5.524, 8.1], [-3.139, -11.036, 8.105], [-1.582, -2.761, 8.121], [-3.232, -5.539, 9.999], [-1.616, -8.313, 10.028], [-4.731, -2.765, 10.049], [1.564, -8.266, 10.03], [-3.065, -11.034, 10.046], [-0.079, -5.523, 10.061], [0.114, -11.028, 10.119], [-1.575, -2.76, 10.096], [-0.021, -9.172, 10.747], [-1.447, -0.909, 10.696], [0.046, -3.676, 10.687], [-1.686, -6.489, 10.685], [1.547, -6.428, 10.671], [-3.17, -3.729, 10.726], [-4.662, -0.926, 10.782], [-3.218, -9.201, 10.771], [-1.416, -9.89, 13.048], [1.128, -6.381, 12.997], [2.002, -9.147, 12.99], [-2.121, -7.071, 13.011], [0.138, -3.572, 13.048], [-3.886, -1.461, 13.114], [-0.751, -0.795, 13.047], [-3.016, -4.274, 13.082], [-0.144, -8.111, 13.841], [-1.0, -5.319, 13.933], [0.584, -10.802, 13.989], [-1.846, -2.536, 13.979], [-4.876, -4.741, 14.639], [-4.025, -7.505, 14.639], [-5.713, -1.965, 14.676], [-3.275, -10.26, 14.71], [-1.984, -8.472, 15.154], [-2.822, -5.688, 15.194], [-4.434, -0.181, 15.222], [-3.668, -2.92, 15.22], [0.204, -6.493, 15.507], [1.03, -9.25, 15.538], [-0.635, -3.721, 15.555], [-1.438, -0.961, 15.577], [1.927, -7.552, 17.112], [2.714, -10.318, 17.131], [0.31, -2.032, 17.132], [1.117, -4.794, 17.117], [-1.47, -8.341, 17.293], [-3.874, -0.059, 17.347], [-3.086, -2.819, 17.341], [-2.279, -5.58, 17.317], [-0.221, -6.548, 17.888], [0.578, -9.303, 17.902], [-1.827, -1.027, 17.928], [-1.03, -3.788, 17.912], [-3.25, -8.738, 18.781], [-5.656, -0.461, 18.808], [-4.863, -3.221, 18.803], [-4.053, -5.978, 18.786], [-2.01, -6.941, 19.334], [-1.216, -9.703, 19.335], [-3.617, -1.426, 19.363], [-2.816, -4.184, 19.352], [0.976, -7.73, 19.577], [1.776, -10.49, 19.588], [-0.625, -2.217, 19.595], [0.176, -4.976, 19.581], [-3.672, -8.799, 21.194], [-6.082, -0.521, 21.216], [-5.272, -3.278, 21.223], [-4.472, -6.038, 21.198], [-0.689, -9.598, 21.443], [-3.08, -1.326, 21.476], [-2.285, -4.073, 21.466], [-1.49, -6.829, 21.448], [0.55, -7.795, 21.952], [1.361, -10.57, 21.97], [-1.039, -2.281, 22.006], [-0.241, -5.028, 21.984], [-2.459, -10.008, 22.871], [-4.874, -1.714, 22.917], [-4.071, -4.448, 22.89], [-3.28, -7.216, 22.859], [-1.238, -8.199, 23.485], [-0.404, -10.979, 23.479], [-2.806, -2.667, 23.541], [-2.018, -5.43, 23.497], [1.732, -8.987, 23.623], [-0.583, -0.704, 23.662], [0.164, -3.473, 23.694], [0.954, -6.224, 23.64]]}}], "notes_on_the_results": {"notes": ["the search could add or remove atoms at the chemical potentials given, as if from a reservoir, and the interface energy includes what that gained; had the two crystals been their only source, with pure elements left over, the same cells would give 1.79 J/m², or less if those elements reacted in turn"]}, "run_times": ["structure search with the learned potential PET-MAD, 5 runs (169 to 240 atoms): 946 to 1,272 s each on 16 vCPUs (AMD EPYC).", "r²SCAN relaxation in our DFT code, 4 runs (169 to 240 atoms): 269 to 1,012 s each on 16 vCPUs (AMD EPYC).", "r²SCAN single point in our DFT code (237 atoms): 847 s on 60 vCPUs (AMD EPYC).", "r²SCAN single point in our DFT code, 3 runs (169 to 240 atoms): 162 to 1,876 s each on 16 vCPUs (AMD EPYC, Intel Xeon)."]}